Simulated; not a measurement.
{"formula": "Ag3SbS4", "space_group": "I-42m", "property": "band gap under pressure", "method": {"name": "r²SCAN, from cells of slightly less and more volume with the shape and atoms relaxed, at 0 K", "program": "dft", "known_error": "In our tests of r²SCAN on nine mostly stiff crystals without moments, the gap's dE/d ln V was on average 1.0 eV from the measured one and its dE/dP 7 meV per GPa, though a soft crystal's error per GPa can be many times that."}, "notes": ["The slopes leave out spin–orbit coupling, which can change them.", "The remaining notes are on the crystal's structure and ground state.", "r²SCAN puts Cu's and Ag's filled d levels too high, so such a compound's gap is typically 0.6 to 1.1 eV too narrow, and can close."], "caution": "Some of these results are doubtful; see the notes after them.", "structure": {"cell": {"a": 5.813, "c": 11.484}, "sites": [["Ag", "2a", 0, 0, 0], ["Ag", "4d", 0, 0.5, 0.25], ["Sb", "2b", 0, 0, 0.5], ["S", "8i", 0.2356, 0.2356, 0.3796]], "relaxed_in": "r²SCAN", "starting_structure": "a calculated one from the Open Quantum Materials Database"}, "values": {"gap_slope_with_pressure_meV_per_GPa": 0.8, "gap_slope_with_log_volume_eV": -0.04, "least_direct_gap_slope_with_log_volume_eV": -0.04, "hydrostatic_bulk_modulus_GPa": 53.9}, "ground_state": {"method": "r²SCAN", "program": "dft", "energy_above_hull_meV_per_atom": 14, "band_gap_eV": 0.5, "band_gap_with_spin_orbit_eV": 0.46, "magnetic_order": "none"}, "notes_on_the_results": {"notes": ["With 2% less and more volume (steps of 0.02 in ln V), and the shape and atoms relaxed, the pressure changes by +1.13 and −1.02 GPa, which is a bulk modulus of 53.9 GPa. Each 1% of volume changes a by 0.34% and c by 0.31%.", "The r²SCAN gap changes by +1 meV when squeezed and by −1 meV when stretched, so dE/d ln V is −0.04 eV and dE/dP is 0.8 meV per GPa.", "The gap stays direct, so the least direct gap has nearly the same slope.", "A slope of under 1 eV in the volume is within the method's error, so even its sign is unsure."]}, "run_times": {"this_property": ["r²SCAN relaxation in a fixed cell, 5 runs (8 atoms, 200 k-points): from 15 s (1 step) to 28 s (3 steps) on 4 vCPUs (AMD EPYC), summing to 1.7 min.", "r²SCAN single point with band energies, 3 runs (8 atoms, 147 k-points, bands at 37 k-points): 14 to 18 s each on 4 vCPUs (AMD EPYC), summing to 49 s.", "Together these used 10 vCPU-minutes."]}}